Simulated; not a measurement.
{"formula": "Sr2Pd3PtIn4", "space_group": "P-4m2", "property": "Bader charges", "method": {"name": "r²SCAN, with Bader's analysis of the density", "program": "our DFT code", "known_error": "In our tests on over 100 crystals, our DFT code's and VASP's mean charges of an element differed by 0.01 e in the median, and by about 0.3 e at most, in perchlorates, where our DFT code's match a calculation with all the electrons."}, "notes": ["Sites are numbered by element in the order of the structure's list, and are given only where an element's atoms differ by 0.05 e or more.", "A Bader charge is not an oxidation state: in a salt it's usually smaller, and in an alloy it also counts how the atoms share the space.", "Our own script averages the atoms' charges, and gives any maximum of the density on a bond between two like atoms of a non-metal or metalloid to those atoms.", "Electrons between the atoms, as in an electride, count as an atom's unless the density has a maximum there.", "The values leave out spin–orbit coupling."], "values": {"mean_charges_e": {"Sr": 1.44, "Pd": -0.95, "Pt": -1.21, "In": 0.3}, "charges_of_unlike_sites_e": {"Pd1": -0.76, "Pd2": -1.05, "In1": 0.23, "In2": 0.23, "In3": 0.36}, "mean_basin_volumes_Å3": {"Sr": 19.9, "Pd": 25.9, "Pt": 27.5, "In": 22.5}}, "structure": {"cell": {"a": 4.763, "c": 10.36}, "sites": [["Sr", "2g", 0, 0.5, 0.2341], ["Pd", "1a", 0, 0, 0], ["Pd", "2g", 0, 0.5, 0.6249], ["Pt", "1b", 0.5, 0.5, 0], ["In", "1c", 0.5, 0.5, 0.5], ["In", "1d", 0, 0, 0.5], ["In", "2g", 0, 0.5, 0.8797]], "relaxed_in": "r²SCAN", "starting_structure": "a calculated one from the Alexandria database"}, "ground_state": {"method": "r²SCAN", "program": "our DFT code", "energy_above_hull_meV_per_atom": 42, "magnetic_order": "none"}, "run_times": {"this_property": ["Our DFT code, r²SCAN single point with Bader charges (10 atoms, 384 k-points): 41 s on 4 vCPUs (AMD EPYC)."]}}